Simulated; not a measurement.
{"formula": "Y2Bi2O7", "space_group": "Cm", "property": "effective masses", "method": {"name": "r²SCAN without spin–orbit coupling or phonons, as the bare bands' conductivity masses, averaged over each edge's carriers at 300 K", "program": "The DFT code and BoltzTraP2 26.3.1", "known_error": "We have no test on bands as narrow as its holes', whose masses depend strongly on the functional, and whose real carriers often hop as small polarons, while in our tests the electrons' masses of 12 semiconductors were 8% off HSE06's."}, "notes": ["A carrier's mass is the harmonic mean over directions.", "The distance to the next band is the least at one k-point, among the states within 0.1 eV of the edge.", "Spin–orbit coupling on its heavy atoms can change the masses markedly.", "Coordinates of k are in the reciprocal axes of the conventional cell.", "The remaining notes are on the crystal's structure and ground state.", "The gap in r²SCAN is typically 20 to 30% too narrow, by our tests."], "caution": "Some of these results are doubtful; see the notes after them.", "values": {"electron_mass_mₑ": 2.5, "electron_masses_by_direction_mₑ": {"along b": 1.8, "at 14° from [101]": 2.4, "at 5° from [10−1]": 4.8}, "electron_density_of_states_mass_mₑ": 3.6, "effective_density_of_conduction_states_at_300_K_per_cm3": 1.7e+20, "conduction_bottom_at": "near k = (0.11, 0, −0.13)", "distance_to_the_next_conduction_band_eV": 1.93, "hole_mass_mₑ": 3.3, "hole_masses_by_direction_mₑ": {"at 20° from [101]": 2.6, "along b": 3.2, "along [10−1]": 4.7}, "hole_density_of_states_mass_mₑ": 5.0, "effective_density_of_valence_states_at_300_K_per_cm3": 2.8e+20, "valence_top_at": "zone-boundary point k = (0.5, 0.5, 0)", "distance_to_the_next_valence_band_eV": 0.28}, "structure": {"cell": {"a": 7.387, "b": 8.129, "c": 5.318, "beta": 96.14}, "sites": [["Y", "4b", 0, 0.2359, 0], ["Bi", "2a", 0.2248, 0, 0.5027], ["Bi", "2a", 0.7373, 0, 0.5279], ["O", "2a", 0.0187, 0, 0.7469], ["O", "2a", 0.4362, 0, 0.7855], ["O", "2a", 0.9793, 0, 0.25], ["O", "4b", 0.2319, 0.2996, 0.7819], ["O", "4b", 0.2924, 0.1912, 0.278]], "relaxed_in": "r²SCAN", "starting_structure": "a calculated one from the Alexandria database"}, "ground_state": {"method": "r²SCAN", "program": "dft", "energy_above_hull_meV_per_atom": 79, "magnetic_order": "none"}, "notes_on_the_results": {"notes": ["HSE06 puts the conduction bottom at Γ, so the electrons' masses may differ from these."]}, "run_times": {"this_property": ["r²SCAN single point with band energies, 2 runs (11 atoms, 54 k-points): 9 s (bands at 1 k-point) and 24 s (bands at 109 k-points) on 4 vCPUs (AMD EPYC).", "r²SCAN single point with band energies, 4 runs (11 atoms, 54 k-points): from 8 s (bands at 197 k-points) to 21 s (bands at 295 k-points) on 16 vCPUs (AMD EPYC), summing to 63 s.", "BoltzTraP2, band interpolation and Boltzmann transport (11 atoms, 4 bands, 561 irreducible k-points): 10 s on 4 vCPUs (Intel Xeon).", "Together these used 20 vCPU-minutes."]}}